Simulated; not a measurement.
{"formula": "SrNiPdGa", "space_group": "R3m", "property": "relaxed structure and formation energy", "method": {"name": "r²SCAN", "program": "dft", "known_error": "On alloys and other crystals with few anions or none in our tests, it missed measured formation enthalpies by 0.05 eV per atom and volumes by 1.5% on average. Its competing phases and elements may have used any of our builds. Put on one zero, their energies agreed within 0.13 meV per atom in nine of ten, but about one magnetic run in fifty ended in another state."}, "notes": ["A learned potential took the relaxation's first steps, and DFT finished it. No distortion of lower symmetry was looked for, except any that an order of spins or orbitals brings, so the crystal may be unstable against one.", "The hull is built from a list of measured and predicted phases of these elements, in the same method. Most of those were relaxed by a learned potential and then loosely by DFT, which in a few left the potential's cell as it was.", "In our tests the cohesive energies of 22 transition metals missed by 0.4 eV per atom on average, and a compound carries its elements' errors in proportion.", "The states at the Fermi level are averaged over about 0.1 eV.", "Our list of phases has no other structure of this formula, so none was compared."], "values": {"formation_energy_eV_per_atom": -0.516, "energy_above_hull_meV_per_atom": 55, "cohesive_energy_eV_per_atom": 3.86, "band_gap_eV": 0.0, "states_at_fermi_level_per_eV_per_atom": 0.5, "unenhanced_sommerfeld_coefficient_mJ_per_K2_per_mol_of_atoms": 1.18, "density_g_per_cm3": 6.43, "volume_Å3_per_atom": 20.83, "magnetic_order": "none", "dimensions_of_bonding": 3, "is_polar": true, "nearest_neighbours_Å": {"Ni–Ga": 2.48, "Pd–Ga": 2.52, "Sr–Ni": 3.01}, "neighbours": {"Sr": "4 Ni (1 at 3.01 and 3 at 3.36 Å), 4 Pd (1 at 3.08 and 3 at 3.31 Å) and 6 Ga (3 at 3.54 and 3 at 3.69 Å)", "Ni": "3 Ga at 2.48 Å, 3 Pd at 2.59 Å and 4 Sr (1 at 3.01 and 3 at 3.36 Å)", "Pd": "3 Ga at 2.52 Å, 3 Ni at 2.59 Å and 4 Sr (1 at 3.08 and 3 at 3.31 Å)", "Ga": "3 Ni at 2.48 Å, 3 Pd at 2.52 Å and 6 Sr (3 at 3.54 and 3 at 3.69 Å) [distorted icosahedron]"}, "lowest_mixture_of_other_formulas": [{"formula": "Sr3Pd3Ga2", "space_group": "Pnma", "share_of_atoms": 0.667, "formation_energy_eV_per_atom": -0.717, "structure_is_from": "Alexandria"}, {"formula": "Ni3Ga", "space_group": "Pm-3m", "share_of_atoms": 0.333, "formation_energy_eV_per_atom": -0.278, "structure_is_from": "the Materials Project"}], "energy_above_that_mixture_meV_per_atom": 55}, "structure": {"cell": {"a": 4.264, "c": 15.875}, "sites": [["Sr", "3a", 0, 0, 0], ["Ni", "3a", 0, 0, 0.1895], ["Pd", "3a", 0, 0, 0.806], ["Ga", "3a", 0, 0, 0.5063]], "relaxed_in": "r²SCAN", "before_relaxation": {"source": "a calculated one from the Alexandria database", "space_group": "R3m", "cell": {"a": 4.316, "c": 15.922}, "sites": [["Sr", "3a", 0, 0, 0], ["Ni", "3a", 0, 0, 0.1904], ["Pd", "3a", 0, 0, 0.805], ["Ga", "3a", 0, 0, 0.5059]]}}, "notes_on_the_results": {"notes": ["The formation energy is relative to fcc Sr (ferromagnetic in r²SCAN, unlike the real metal; the moments lower that metal by about 8 meV per Sr atom), ferromagnetic fcc Ni, fcc Pd (ferromagnetic in r²SCAN, unlike the real metal; the moments lower that metal by about 10 meV per Pd atom) and α-Ga.", "No lower state came from starting with parallel or opposed spins."]}, "run_times": {"relaxation_and_ground_state": ["The learned potential PET-OMat, first guess at the structure, which DFT may not use (4 atoms): 10 s on 4 vCPUs (Intel Xeon).", "r²SCAN single point, 7 runs: from 7 s (4 atoms, 448 k-points, light settings) to 25 s (8 atoms, 256 k-points, spin-polarised, light settings) on 4 vCPUs (AMD EPYC), summing to 86 s.", "r²SCAN single point, 2 runs (8 atoms, spin-polarised, light settings): 13 s (224 k-points) and 14 s (256 k-points) on 16 vCPUs (AMD EPYC).", "r²SCAN relaxation (4 atoms, 500 k-points, 5 steps): 14 s on 4 vCPUs (AMD EPYC).", "r²SCAN relaxation (4 atoms, 2,560 k-points, 3 steps): 14 s on 16 vCPUs (AMD EPYC).", "r²SCAN single point with band energies (4 atoms, 675 k-points, bands at 264 k-points): 24 s on 4 vCPUs (AMD EPYC).", "Together these used 20 vCPU-minutes."]}}